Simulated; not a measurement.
{"formula": "MgV6O15", "space_group": "P1", "property": "magnetic ground state among collinear orders", "method": {"name": "r²SCAN+U (U = 1 eV on V)", "program": "dft", "known_error": "On oxides and halides with a U in our tests, it told rightly whether a magnet has a net moment or is an antiferromagnet in 158 of 184, missed measured ordered moments by 0.3 μB on average, and gave an order to 10 of 11 that really have none. Its competing phases and elements may have used one too. Put on one zero, their energies agreed within 0.13 meV per atom in nine of ten, but about one magnetic run in fifty ended in another state."}, "notes": ["The moments are spins alone, and a site's is that within a sphere whose radius is about 0.4 of its atom's shortest bond.", "A label such as V1 counts that element's sites, in the structure's order.", "The polarisation is averaged over about 0.1 eV.", "Moments that are too large can reverse the polarisation's sign, as they do in iron.", "A U can give moments to a compound with one d electron that really has none, as it does the metal SrVO₃, and VO₂, whose ions really pair."], "caution": "Some of these results are doubtful; see the notes after them.", "values": {"magnetic_order": "ferrimagnetic", "kind_of_order_is_decided_in_this_method": false, "net_moment_μB_per_formula_unit": 0.88, "magnetisation_T": 0.04, "site_moments_μB": {"V1": 0.09, "V2": -0.4, "V3": -0.06, "V4": 0.1, "V5": 0.69, "V6": 0.3, "O1": -0.04, "O4": 0.04, "O6": -0.04, "O7": 0.05, "O11": -0.06, "O12": -0.04, "O14": 0.03, "O15": -0.06}, "spin_polarisation_at_fermi_level_percent": 2, "list_of_orders": [{"order": "spins opposed in none of the V1–V2 pairs at 3.42 Å, all of the V1–V1 pairs at 3.60 Å, all of the V2–V2 pairs at 3.60 Å and all of the V1–V2 pairs at 4.62 Å (0.6 μB on only half of the V)", "energy_meV_per_magnetic_atom": -9.6}, {"order": "spins opposed in none of the V1–V2 pairs at 3.42 Å, all of the V1–V1 pairs at 3.60 Å, all of the V2–V2 pairs at 3.60 Å and none of the V1–V2 pairs at 4.62 Å (0.6 μB on only half of the V)", "energy_meV_per_magnetic_atom": -9.2}, {"order": "spins opposed in all of the V1–V2 pairs at 3.42 Å, all of the V1–V1 pairs at 3.60 Å, all of the V2–V2 pairs at 3.60 Å and all of the V1–V2 pairs at 4.62 Å (0.6 μB on only half of the V)", "energy_meV_per_magnetic_atom": -6.0}, {"order": "parallel spins (0.6 μB on only half of the V)", "energy_meV_per_magnetic_atom": 0}]}, "structure": {"cell": {"a": 3.593, "b": 7.676, "c": 10.409, "alpha": 65.42, "beta": 81.76, "gamma": 79.77}, "sites": [["Mg", "1a", 0.2411, 0.1025, -0.121], ["V", "1a", 0.2104, 0.6415, 0.161], ["V", "1a", 0.4171, 0.1759, 0.1704], ["V", "1a", 0.3452, 0.5675, 0.8591], ["V", "1a", 0.752, 0.3246, 0.3803], ["V", "1a", 0.8153, 0.9088, 0.6953], ["V", "1a", 0.9466, 0.8767, 0.4002], ["O", "1a", 0.0899, 0.753, 0.2732], ["O", "1a", 0.2139, 0.8169, 1.0018], ["O", "1a", 0.2733, 0.3375, 0.3203], ["O", "1a", 0.3419, 0.4456, 0.043], ["O", "1a", 0.3373, 0.8289, 0.7036], ["O", "1a", 0.4419, 0.9444, 0.3505], ["O", "1a", 0.5045, 0.0945, 0.0452], ["O", "1a", 0.3861, 0.3941, 0.8059], ["O", "1a", 0.665, 0.4171, 0.4917], ["O", "1a", 0.7288, 0.5601, 0.194], ["O", "1a", 0.7617, 0.0618, 0.7768], ["O", "1a", 0.8215, 0.0668, 0.4948], ["O", "1a", 0.8329, 0.6487, 0.8464], ["O", "1a", 0.8966, 0.1765, 0.2146], ["O", "1a", 0.9492, 0.7038, 0.5519]], "relaxed_in": "r²SCAN+U (U = 1 eV on V)", "starting_structure": "a calculated one from the Materials Project"}, "ground_state": {"method": "r²SCAN+U", "program": "dft", "energy_above_hull_meV_per_atom": 49}, "notes_on_the_results": {"notes": ["By their coarse meshes of k-points, the list's energies can be several meV off.", "The crystal's relaxation moved far from the starting structure.", "The magnetic order is undecided, since a last start reached a state below the one that is given, and no other orders were tried there. Spins are parallel out to 3.59 Å, and opposed in all of the V2–V5 pairs at 5.25 Å and in all at 5.29 Å. That leaves out the V atoms with smaller moments. The pairs that O bridges at over 140° are V–O–V at 3.59 Å (145 to 151°), all parallel.", "This is the lowest state, but for one that is told of below, found from 37 collinear starts. The list's distances and energies, per magnetic atom, are from rougher runs with fewer k-points, on one structure from earlier in the search, far from the final one. The order that ends lowest has all of V2–V6 at 3.08 Å and none of V2–V2 at 3.60 Å opposed. With the two compared states relaxed and with the full k-points, this state lies 231 meV per magnetic atom below parallel spins. The order that is lowest in the list ends 125 meV per magnetic atom above this one. The list leaves out further states, from +10.0 up. The atoms that count as magnetic here are 1/3 of the V.", "This order ends lower than any in the list, after a relaxation that strains the crystal by up to 3.5% and shifts atoms by up to 0.48 Å.", "A start with parallel spins that is relaxed from this order's structure ends 5.5 meV per magnetic atom below it, whether or not its spins stayed parallel, which leaves the order in doubt. So the larger difference holds a change of structure, and isn't only a coupling of the spins.", "Relaxed from the opposed order's symmetrised structure and larger moments, the crystal reaches a state with parallel spins that lies 5.5 meV per magnetic atom below the state that is given.", "The electrons with a U may settle in several states, and this is the lowest that a search found in this cell.", "The ground state's Fermi level lies about 1.0 eV above a gap of about 0.9 eV, with 2 electrons between them for every 22 atoms.", "The crystal comes out as a metal with its U, which suits insulators: a U favours moments, and an order of charges or orbitals that would open a gap can be missed."]}}